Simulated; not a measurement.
{"formula": "Ag6InGa12", "space_group": "R-3m", "property": "optical response and colour of a metal", "method": {"name": "r²SCAN", "program": "dft", "known_error": "In our tests on 21 metals, its reflectance near 633 nm missed the measured one by 4 percentage points in the median, but by 19 to 28 in copper, TiN and AuAl₂, and in an earlier test by 38 in VN."}, "notes": ["The spectrum is that of independent particles, without local fields or spin–orbit coupling. The free electrons' damping isn't calculated, but taken as 0.1 eV. The transitions between bands are smeared by 0.1 eV, and their lifetimes, which would smooth peaks and dips, are left out.", "A reflectance is a flat surface's at normal incidence, and the colour is that of its mirror reflection in daylight. They and ε are means over polarisations. The film is free-standing and has that mean ε, and the sunlight is AM1.5G. The sphere is far smaller than the wavelength, and a value for a range is a mean over photon energy.", "r²SCAN puts the filled d bands of Ag too high, so any transitions from them begin too low, in a true metal by some tenths of an eV.", "The lowest plasmon is taken as the first energy at which ε₁ rises through zero with an ε₂ under 2, or under 5 if that zero is sharp. The strongest peak of energy loss can lie far higher. Over 8 eV ε₁ often grazes zero, so the plasmon can be many eV wide, and another zero could have counted. Its energy hasn't been tested against measurement."], "values": {"unscreened_plasma_energy_of_free_electrons_eV": 4.98, "least_unscreened_plasma_energy_over_polarisations_eV": 4.76, "polarisation_of_plasmon_and_onset": "along c", "lowest_plasmon_eV": 12.81, "interband_onset_eV": null, "reflectance_percent": {"450 nm": 80, "550 nm": 81, "633 nm": 81, "650 nm": 81}, "permittivity_at_633_nm": {"ε1": -31, "ε2": 26}, "interband_ε2": {"0.5 eV": 152, "0.75 eV": 130, "1 eV": 99, "1.25 eV": 72, "1.5 eV": 46, "2 eV": 24, "3 eV": 8.1, "5 eV": 2.8}, "plasmonic_quality_−ε1/ε2_at_633_nm": 1.2, "colour_CIELAB": {"L*": 92, "a*": -1, "b*": 1, "C*": 1}, "sunlight_absorbed_by_an_opaque_piece_percent": 19, "daylight_through_a_10_nm_film_percent": 14, "width_of_hyperbolic_range_eV": 0.0, "absorption_of_a_small_sphere_in_water_um2_per_um3": {"400 to 700 nm": 7.6, "700 to 1350 nm": 1.7}, "mean_interband_ε2_from_800_to_2500_nm": 98}, "structure": {"cell": {"a": 12.443, "c": 8}, "sites": [["Ag", "18h", 0.1225, 0.8775, 0.5794], ["In", "3a", 0, 0, 0], ["Ga", "18g", 0.3745, 0, 0.5], ["Ga", "18h", 0.0909, 0.9091, 0.2471]], "relaxed_in": "r²SCAN", "starting_structure": "a calculated one from the Alexandria database"}, "ground_state": {"method": "r²SCAN", "program": "dft", "energy_above_hull_meV_per_atom": 86, "magnetic_order": "none"}, "notes_on_the_results": {"notes": ["The free electrons' plasma energy is 4.98 eV (4.8 across c and 5.4 along c). The plasmon is given for light polarised along c, where the crystal conducts best. With the transitions between bands, the lowest plasmon lies at 12.81 eV, where that polarisation's ε₁ rises through zero and ε₂, with the free electrons' part, is 0.75.", "For light polarised along c, the ε₂ of the transitions between bands is already over 1 at 0.3 eV, the lowest energy that is looked at, so no onset is given. A clear window, in which it stays under 1 just above the plasmon, is looked for only where the plasmon lies under 5 eV.", "The absorption of a small sphere of it in water has no strong, clear peak between 0.5 and 5 eV, but rises to 169 μm² per μm³ by 5 eV. The sphere's plasmon needs ε₁ near −3.5 and a small ε₂."]}, "run_times": {"this_property": ["r²SCAN single point with independent-particle optics (19 atoms, 6×6×6 k-mesh, 248 bands, k·p interpolation between the k-points): 79 s on 16 vCPUs (Intel Xeon)."]}}